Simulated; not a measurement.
{"film": "amorphous In–Ga–Zn oxide (In:Ga:Zn = 3:2:1)", "defect": "an added water molecule", "series": "Water molecules in amorphous In–Ga–Zn oxide (In:Ga:Zn = 3:2:1), from site to site", "method": "Plane-wave PAW DFT in our DFT code, at the one k-point (¼, ¼, ¼) and at the film's own fixed lattice. r²SCAN found the structures, with the middle of a smooth cutoff at 330 eV in the searches and then at 540 eV. HSE06, DD-PBE0 and HISS are single points at those structures, at 510 eV. DD-PBE0 has 1/ε∞ = 0.267 of exact exchange, by the film's calculated ε∞, and HISS is a double range-separated hybrid. An even number of electrons was relaxed without spin, and then tested for a lower magnetic state in r²SCAN, but not in the hybrids. \"HSE06, relaxed\" is no single point, but has each structure converged again in HSE06. At each charge DFT relaxed starting structures about the site. Where a first round of those gave a form of the wanted sort, with an even number of electrons, a learned potential proposed more. The lowest form of that sort was taken, which needn't be the lowest in the cell. Where hops were searched, it then settled, step by step, into any lower minimum that it reaches with its charge kept, either over less than 0.2 eV or, if that minimum is no hop away, by a way no higher than its lowest hop. The film wasn't annealed about it. Only the neutral molecule was searched, whole or split into two hydroxyls. For those, each H in turn was also tried on every O within 6 Å of the chosen one, so they needn't be neighbours. The first starts lay within about 3.5 Å of the chosen O, and were followed wherever they relaxed to. No dispersion correction was added, which would lower a molecule's energy in the film. Its turning and rattling are treated as harmonic vibrations, which is crude in a wide void. A formation energy counts from the free molecule at rest. The edges are from a 2×2×2 mesh through Γ. Electrons that spread over more than a quarter of the atoms are the band's, and give no value. Atoms' charges and spins, lengths and harmonic wavenumbers are r²SCAN's, the last with all but the defect's own atoms held. A free energy adds the ideal gases, those atoms' modes and an O₂'s spin states, less the chosen O's three modes for each O of the film that those atoms include or replace, and no other change in the film's vibrations or edges. To see whether the glass itself had relaxed, each of r²SCAN's forms was undone and relaxed, which can miss a gain. A form one hop away wasn't, and may include one. It's the end of a hop that was recorded, and others may end lower. In, Ga and Zn count as bonded to O, F or N within 2.65, 2.35 and 2.5 Å, and to Cl within 0.35 more. Two anions are bonded within 2.1 Å, or 2.3 with Cl. A metal's count of O leaves out an added O₂. Its bond to O is broken or made if it passes that length by 0.15 Å on both sides. Coordinates are in Å from the middle of the defect's anions, or from the O that has most of a lone hole, as are a form's distances to the chosen site and to other forms. The film's change leaves out any atom that is added or taken out, with its bonds.", "film's_making": "The film is modelled by 8 cubic, periodic and stoichiometric cells of 174 atoms, with no surface and no hydrogen of their own. A learned potential cooled each from a melt, at 10 K/ps from 1,900 to 700 K, at no pressure. r²SCAN relaxed the cells to zero pressure, though a cube keeps a shear stress of about 1 GPa, and aged them: it put a vacancy (neutral, and +2) or a proton at each O, or a hydride beside each metal atom, relaxed, undid that and relaxed again, and kept any form that was over 0.04 eV lower with no O–O or metal–metal bond. A wider search can still find lower ones. A sputtered or ALD film isn't made so, and its structure may differ.", "known_errors": "At 30 sites of ten such defects in three compositions, r²SCAN's search was repeated with up to twice the starts and other random shakes. Of their 55 forms, 51 kept their energy within 0.05 eV. The other four differed by 0.3 to 0.5 eV (20 to 35% of r²SCAN's mean gap), two each way, so a search can miss a lower form. In cells four times as large, relaxed again in r²SCAN at the lower cutoff and with no new search, 55 formation energies moved by 0.13 eV, and 39 levels by 0.12 (root mean squares; both about 9% of that gap). Those of charged added O, of two holes and of two trapped electrons moved by up to 0.5. At the same structures, 16 r²SCAN levels differed in VASP by 0.04 eV, and 47 formation energies by 0.08 (root mean squares; 3 and 6% of that gap).", "lab_check": "No energy or level of this defect in an amorphous film was compared with a measurement, so those and their trends with composition are unchecked. In crystals, the enthalpies of making Zn(OH)₂, GaOOH and In(OH)₃ from their metals' oxides and water vapour were compared with measured ones, at 298 K and with r²SCAN's harmonic modes. HSE06's were 20% off (0.14 eV for each H₂O; a root mean square), within our bar of 0.2 eV, DD-PBE0's 19%, HISS's 18% and r²SCAN's 6%. HSE06's changes between metals were off by 97% of the measured changes (0.2 eV), which misses our bar of 50%, mostly as it binds GaOOH's water too weakly. The other hybrids' were about as far off, and r²SCAN's by 25%.", "cell": {"atoms": "In36 Ga24 Zn12 O102", "side_Å": 13.07, "film's_density_g/cm³": 6.15}, "site": "cell 1, site 126, an O that was chosen beside its cell's widest void", "cell's_gap_eV": {"r²SCAN": 1.32, "HSE06": 2.41, "DD-PBE0": 3.26, "HISS": 3.31, "HSE06, relaxed": 2.5}, "charges": [{"charge": "0", "starting_structures": "175", "it_is": "two hydroxyls", "its_anions": [{"atom": "O", "its_metals_(and_how_many_O_each_has)": "Ga at 1.96 Å (5 O), In at 2.11 Å (6 O)", "Bader_charge_e": -1.3}, {"atom": "O", "its_metals_(and_how_many_O_each_has)": "Ga at 2.01 Å (5 O), Zn at 2.15 Å (5 O), In at 2.28 Å (5 O)", "Bader_charge_e": -1.29}], "hydrogen": [{"nearest_O_Å": 0.978, "next_O_Å": 2.06, "between_those_O_Å": 2.98, "nearest_O's_metals": "Ga at 2.01 Å (5 O), Zn at 2.15 Å (5 O), In at 2.28 Å (5 O)", "other_H_Å": 2.753, "Bader_charge_e": 0.61}, {"nearest_O_Å": 1.008, "next_O_Å": 1.67, "between_those_O_Å": 2.67, "nearest_O's_metals": "Ga at 1.96 Å (5 O), In at 2.11 Å (6 O)", "other_H_Å": 2.753, "Bader_charge_e": 0.63}], "from_the_chosen_site_Å": 3.81, "film's_change": {"furthest_move": "O by 0.78 Å", "move_over_0.5_Å": "1 O", "bonds_made": "1 In–O"}, "its_own_atoms'_wavenumbers_cm⁻¹": [3506, 2880, 1247, 1040, 897, 861, 505, 422, 397, 374, 331, 236], "formation_energy_eV": {"r²SCAN": -1.54, "HSE06": -1.2, "DD-PBE0": -1.24, "HISS": -1.38, "HSE06, relaxed": -1.19}, "to_add_for_a_free_energy_eV": {"against": "0.01 bar of H₂O", "100 °C": 0.86}, "lowest_form_of_the_other_sort": {"it_is": "a whole molecule", "its_anions": [{"atom": "O", "its_metals_(and_how_many_O_each_has)": "Ga at 2.14 Å (5 O), In at 2.60 Å (5 O)", "Bader_charge_e": -1.28}], "hydrogen": [{"nearest_O_Å": 1.009, "next_O_Å": 1.69, "between_those_O_Å": 2.7, "nearest_O's_metals": "Ga at 2.14 Å (5 O), In at 2.60 Å (5 O)", "other_H_Å": 1.617, "Bader_charge_e": 0.65}, {"nearest_O_Å": 0.982, "next_O_Å": 1.92, "between_those_O_Å": 2.68, "nearest_O's_metals": "Ga at 2.14 Å (5 O), In at 2.60 Å (5 O)", "other_H_Å": 1.617, "Bader_charge_e": 0.62}], "from_the_chosen_site_Å": 3.0, "film's_change": {"furthest_move": "O by 0.40 Å"}, "atoms_within_3.5_Å_xyz": "O 0.00 0.00 0.00; H 0.14 -0.34 0.91; H -0.17 0.99 0.05; Ga -1.27 -1.54 -0.77; In 2.45 -0.86 -0.05; O 1.56 -1.37 1.69; O -0.37 2.67 0.03; O -1.69 -0.29 -2.11; O -1.74 -1.84 1.06; O 0.26 -2.58 -1.17; O 2.55 1.03 0.76; O -0.61 0.34 2.95; Zn -0.32 0.66 -3.13; In -2.52 -0.21 2.03; O -3.02 1.15 0.31; In 1.87 0.58 2.69; O 1.47 1.67 -2.49; Ga 0.49 3.05 -1.56", "its_own_atoms'_wavenumbers_cm⁻¹": [3430, 2886, 1612, 922, 907, 654, 337, 266, 212], "formation_energy_eV": {"r²SCAN": -0.69, "HSE06": -0.38, "DD-PBE0": -0.41, "HISS": -0.49, "HSE06, relaxed": -0.38}, "to_add_for_a_free_energy_eV": {"against": "0.01 bar of H₂O", "100 °C": 0.85}}}], "two_hydroxyls_over_the_whole_molecule_eV": {"r²SCAN": -0.85, "HSE06": -0.82, "DD-PBE0": -0.83, "HISS": -0.89, "HSE06, relaxed": -0.81}, "note_on_the_runs": "A run of rough relaxations has up to four, with the time of all and the steps of the longest.", "run_times": ["rough r²SCAN relaxations of a search, in our DFT code, 46 runs (174 to 177 atoms): 154 to 2,454 s each on 4 vCPUs (AMD EPYC, Intel Xeon).", "relaxations with a learned potential, and not DFT (177 atoms): 7 s on one shared H100.", "r²SCAN relaxation and single point, in our DFT code, 2 runs (177 atoms): 262 to 772 s each on 8 vCPUs (AMD EPYC, Intel Xeon).", "single points in HSE06, DD-PBE0, HISS, with the search for lower states, in our DFT code, 2 runs (177 atoms): 42 to 46 s each on one H100.", "HSE06 relaxation and single point, in our DFT code, 2 runs (177 atoms): 25 to 32 s each on one H100.", "r²SCAN force constants by finite differences, in our DFT code, 3 runs (174 to 177 atoms): 276 to 1,282 s each on 8 vCPUs (AMD EPYC).", "the molecule H₂O in each method, with its modes, in our DFT code (3 atoms): 161 s on 8 vCPUs (AMD EPYC).", "rough r²SCAN relaxations of a search, in our DFT code (174 atoms): 8 s on one H200.", "r²SCAN relaxation and single point, in our DFT code (174 atoms): 12 s on one H200.", "single points in HSE06, DD-PBE0, HISS, with the search for lower states, in our DFT code (174 atoms): 38 s on one H200.", "HSE06 relaxation and single point, in our DFT code (174 atoms): 20 s on one H200.", "single points in r²SCAN, HSE06, DD-PBE0, HISS, with the search for lower states, in our DFT code (174 atoms): 121 s on one H200.", "single points in HSE06, with the search for lower states, in our DFT code (174 atoms): 51 s on one H200."]}